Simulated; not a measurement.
{"formula": "NaAmP2S6", "space_group": "P-1", "property": "relaxed structure and formation energy", "method": {"name": "r²SCAN", "program": "dft", "known_error": "On compounds of Pa to Cm in our tests, with or without rVV10, it missed over 50 measured formation enthalpies by 0.07 to 0.08 eV per atom and 147 volumes by 2.2% on average."}, "notes": ["DFT took every step of the relaxation. No distortion of lower symmetry was looked for, except any that an order of spins or orbitals brings, so the crystal may be unstable against one.", "The values with spin–orbit coupling rest on a further run, with no atom moved and the spins started along c. All the others leave it out. With Pa to Cm we haven't tested the coupling's effect on the formation energy against measurement, and it can differ much between functionals and between programs.", "The hull is built from a list of measured and predicted phases of these elements, in the same method. Most of those were relaxed by a learned potential and then loosely by DFT, which in a few left the potential's cell as it was.", "In our tests the cohesive energies of Th to Cm missed by up to 1 eV per atom.", "The density takes Am's mass number as 243.", "A label such as P1 counts that element's sites, in the structure's order.", "Nearly all the compounds of Am from which the hull is built are copies of like elements' compounds, so a missing competing phase is likelier than usual.", "A partly filled 5f shell has several states in r²SCAN, and a calculation can end in one that is up to 0.1 eV per atom above the lowest, with another gap and another ranking of the magnetic orders. In our tests against measurement, r²SCAN bound trivalent americium too weakly, by about 0.8 eV for each Am atom, and tetravalent by 0.4. So it can make americium divalent where it really isn't.", "The moments on americium are the spins alone, without the orbital moment. In trivalent americium, the usual kind, the orbital moment cancels the spin, so americium may really have no moment.", "Americium has no stable isotope, so this crystal is radioactive.", "r²SCAN can choose the wrong magnetic order, or give one to a crystal that really has none."], "caution": "Some of these results are doubtful; see the notes after them.", "values": {"formation_energy_eV_per_atom": -0.978, "energy_above_hull_meV_per_atom": 0, "cohesive_energy_eV_per_atom": 3.76, "band_gap_eV": 0.26, "gap_is_direct": false, "least_direct_gap_eV": 0.31, "density_g_per_cm3": 3.66, "volume_Å3_per_atom": 23.58, "magnetic_order": "ferromagnetic", "kind_of_order_is_decided_in_this_method": false, "net_moment_μB_per_formula_unit": 6.0, "formation_energy_with_spin_orbit_eV_per_atom": -0.989, "band_gap_with_spin_orbit_eV": 0.26, "dimensions_of_bonding": 3, "is_polar": false, "nearest_neighbours_Å": {"P–S": 2.01, "Am–S": 2.85, "Na–S": 2.86}, "neighbours": {"Na": "6 S at 2.86 to 3.18 Å [2 more S at 3.72 Å]", "Am": "8 S at 2.85 to 3.11 Å", "P1 and P2": "3 S at 2.01 to 2.04 Å and 1 P at 2.23 to 2.24 Å", "S1, S2 and S6": "1 P at 2.01 to 2.02 Å, 1 Na at 2.86 to 3.18 Å and 1 Am at 2.85 to 2.91 Å", "S3": "1 P at 2.03 Å, 2 Na at 2.88 and 3.07 Å and 1 Am at 2.92 Å", "S4": "1 P at 2.04 Å and 2 Am at 2.92 and 3.04 Å", "S5": "1 P at 2.04 Å, 2 Am at 3.08 and 3.11 Å and 1 Na at 3.09 Å"}, "shortest_distances_of_other_pairs_Å": {"Am–P": 3.48}, "lowest_mixture_of_other_formulas": [{"formula": "AmPS4", "space_group": "I4_1/acd", "share_of_atoms": 0.6, "formation_energy_eV_per_atom": -1.072, "structure_is_by_analogy": true}, {"formula": "Na4P2S6", "space_group": "C2/m", "share_of_atoms": 0.3, "formation_energy_eV_per_atom": -1.012, "structure_is_from": "the Materials Project"}, {"formula": "PS", "space_group": "P2_1/c", "share_of_atoms": 0.1, "formation_energy_eV_per_atom": -0.194, "structure_is_by_analogy": true}], "energy_above_that_mixture_meV_per_atom": -12}, "structure": {"cell": {"a": 7.066, "b": 7.282, "c": 9.188, "alpha": 87.24, "beta": 88, "gamma": 87.74}, "sites": [["Na", "2i", 0.0262, 0.1001, 0.21], ["Am", "2i", 0.4836, 0.6183, 0.2538], ["P", "2i", 0.1427, 0.5413, 0.5321], ["P", "2i", 0.4366, 0.8927, 0.9354], ["S", "2i", 0.1366, 0.5394, 0.7518], ["S", "2i", 0.1899, 0.7854, 0.4287], ["S", "2i", 0.2117, 0.8024, 0.058], ["S", "2i", 0.3267, 0.3412, 0.4583], ["S", "2i", 0.3576, 0.3115, 0.0636], ["S", "2i", 0.3714, 0.013, 0.7411]], "relaxed_in": "r²SCAN", "before_relaxation": {"source": "a guess, made by putting other elements into another crystal's structure, with its cell estimated from like compounds, by learned potentials and a fit to DFT's volumes", "space_group": "P-1", "cell": {"a": 6.997, "b": 7.194, "c": 9.24, "alpha": 86.62, "beta": 88.05, "gamma": 87.64}, "sites": [["Na", "2i", 0.0278, 0.0999, 0.2202], ["Am", "2i", 0.4834, 0.6156, 0.2505], ["P", "2i", 0.1453, 0.5397, 0.5309], ["P", "2i", 0.4363, 0.8924, 0.9362], ["S", "2i", 0.1378, 0.5364, 0.7504], ["S", "2i", 0.1972, 0.7873, 0.4296], ["S", "2i", 0.2116, 0.8007, 0.0598], ["S", "2i", 0.3307, 0.337, 0.4603], ["S", "2i", 0.3573, 0.3148, 0.0626], ["S", "2i", 0.3741, 0.0161, 0.742]]}}, "notes_on_the_results": {"notes": ["The lowest orders that were compared lie within 1 meV per magnetic atom of each other, so in this method the crystal would order only below about 10 K, if at all, unless other pairs of spins couple more strongly.", "Through its 6 S, Na shares edges with 1 Na, 1 Am and 1 P, and corners with 5 Am and 4 P. Through its 8 S, Am shares edges with 1 Na, 2 Am and 3 P, and corners with 5 Na and 2 P. Through its 3 S, P1 shares edges with 2 Am, and corners with 2 Na. Through its 3 S, P2 shares edges with 1 Na and 1 Am, and corners with 2 Na and 2 Am.", "The formation energy is relative to bcc Na, distorted double hcp Am (antiferromagnetic in r²SCAN, unlike the real metal), black P (measured enthalpies usually start from red P or else from white P, which lies higher) and orthorhombic S₈.", "The PS in the mixture lies 30 meV per atom below a measured form, which is in space group C2/c (COD 2106562).", "Another structure of this formula, one built by analogy with a form of NaSmP₂S₆, in space group P2_1/c, lies 3 meV per atom below the crystal, which counts as a tie, and its volume is about 4% smaller.", "The relaxed crystal is itself among the listed phases, one built by analogy with a form of NaErP₂S₆.", "The magnetic order is undecided, since the lowest states are too close to rank with confidence.", "The gap depends on the order: in r²SCAN and on the same k-points, another state, with opposed spins and no net moment, has a gap that is 0.09 eV wider.", "The band gap is indirect, from Γ to a point near k = (0.04, −0.27, 0.23). At their nearest, the two edges' k-points lie 0.29 Å⁻¹ apart. Both edges of the gap belong to the majority spin. The least direct gap within one spin lies at a point near k = (0.11, −0.09, 0.05). r²SCAN puts the filled 5f levels of americium too high and the empty ones too low, so the real gap may be much wider than r²SCAN's. Here k is in the reciprocal axes of the conventional cell.", "Spin–orbit coupling changes the gap by at most a third, and on average narrows the direct gaps by under a third of the least one, so the bands are taken not to be inverted by it."]}, "run_times": {"relaxation_and_ground_state": ["r²SCAN single point, 24 runs (spin-polarised): from 22 s (40 atoms, 24 k-points, light settings) to 2.9 min (20 atoms, 80 k-points) on 16 vCPUs, summing to 28 min.", "r²SCAN relaxation (20 atoms, 48 k-points, spin-polarised, 8 steps): 6.5 min on 16 vCPUs (Intel Xeon).", "r²SCAN single point with band energies, 3 runs (20 atoms, spin-polarised): from 51 s (96 k-points, bands at 44 k-points) to 4.0 min (96 k-points, bands at 155 k-points) on 16 vCPUs, summing to 5.8 min.", "r²SCAN+SOC single point with band energies, 2 runs (20 atoms, 36 k-points): 2.9 min (bands at 15 k-points) and 14 min (with a search for the band edges over many further k-points) on 16 vCPUs (AMD EPYC).", "Together these used 15 vCPU-hours."]}}